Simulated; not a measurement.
{"formula": "C16H16N2O5Zn", "space_group": "P-1", "property": "Bader charges", "method": {"name": "r²SCAN+rVV10, with Bader's analysis of the density", "program": "our DFT code", "known_error": "In our tests on over 100 crystals, our DFT code's and VASP's mean charges of an element differed by 0.01 e in the median, and by about 0.3 e at most, in perchlorates, where our DFT code's match a calculation with all the electrons."}, "notes": ["Sites are numbered by element in the order of the structure's list, and are given only where an element's atoms differ by 0.05 e or more.", "A Bader charge is not an oxidation state: in a salt it's usually smaller, and in an alloy it also counts how the atoms share the space.", "Our own script averages the atoms' charges, and gives any maximum of the density on a bond between two like atoms of a non-metal or metalloid to those atoms.", "The remaining notes are on the crystal's structure and ground state.", "The gap in r²SCAN+rVV10 is typically 20 to 30% too narrow, by our tests."], "structure": {"cell": {"a": 8.127, "b": 9.413, "c": 10.894, "alpha": 88.89, "beta": 109.54, "gamma": 103.2}, "sites": [["N", "2i", 0.1632, 0.0431, 0.3151], ["N", "2i", 0.1694, 0.7637, 0.1369], ["H", "2i", 0.0384, 0.282, 0.0384], ["H", "2i", 0.1265, 0.6013, 0.8521], ["H", "2i", 0.1553, 0.5747, 0.6225], ["H", "2i", 0.1484, 0.9759, 0.4934], ["H", "2i", 0.1929, 0.129, 0.1458], ["H", "2i", 0.2774, 0.221, 0.605], ["H", "2i", 0.299, 0.782, 0.6016], ["H", "2i", 0.3158, 0.8723, 0.7243], ["H", "2i", 0.3283, 0.3821, 0.2437], ["H", "2i", 0.3277, 0.5541, 0.4436], ["H", "2i", 0.39, 0.7997, 0.3058], ["H", "2i", 0.3979, 0.5377, 0.8613], ["H", "2i", 0.3959, 0.4794, 0.5959], ["H", "2i", 0.4048, 0.3495, 0.0281], ["H", "2i", 0.4434, 0.0529, 0.1089], ["H", "2i", 0.4285, 0.3178, 0.7885], ["Zn", "2i", 0.0203, 0.8523, 0.2178], ["C", "2i", 0.004, 0.6474, 0.3765], ["C", "2i", 0.0436, 0.4903, 0.5622], ["C", "2i", 0.0972, 0.7078, 0.013], ["C", "2i", 0.1887, 0.0692, 0.4415], ["C", "2i", 0.1889, 0.642, 0.9533], ["C", "2i", 0.2132, 0.1551, 0.2472], ["C", "2i", 0.2631, 0.2072, 0.5032], ["C", "2i", 0.2764, 0.0503, 0.9026], ["C", "2i", 0.288, 0.2959, 0.3027], ["C", "2i", 0.315, 0.325, 0.4338], ["C", "2i", 0.3365, 0.7524, 0.2064], ["C", "2i", 0.3632, 0.6315, 0.0241], ["C", "2i", 0.4017, 0.4759, 0.4972], ["C", "2i", 0.4353, 0.6862, 0.154], ["C", "2i", 0.4352, 0.0252, 0.0104], ["C", "2i", 0.473, 0.567, 0.9645], ["O", "2i", 0.1154, 0.3296, 0.7287], ["O", "2i", 0.153, 0.7361, 0.424], ["O", "2i", 0.1689, 0.1068, 0.9395], ["O", "2i", 0.2521, 0.0214, 0.7859], ["O", "2i", 0.3572, 0.7935, 0.6957]], "relaxed_in": "r²SCAN+rVV10", "starting_structure": "a measured one from the Crystallography Open Database"}, "values": {"mean_charges_e": {"N": -1.36, "H": 0.15, "Zn": 1.32, "C": 0.33, "O": -1.26}, "charges_of_unlike_sites_e": {"H1": 0.08, "H2": 0.09, "H3": 0.12, "H4": 0.11, "H5": 0.13, "H6": 0.09, "H7": 0.6, "H8": 0.62, "H9": 0.06, "H10": 0.06, "H11": 0.1, "H12": 0.05, "H13": 0.02, "H14": 0.05, "H15": 0.1, "H16": 0.09, "C1": 1.67, "C2": -0.06, "C3": 0.52, "C4": 0.53, "C5": -0.01, "C6": 0.52, "C7": -0.02, "C8": 1.69, "C9": -0.01, "C10": -0.01, "C11": 0.52, "C12": -0.01, "C13": 0.02, "C14": -0.03, "C15": -0.05, "C16": 0.02}, "mean_basin_volumes_Å3": {"N": 13.7, "H": 5.6, "Zn": 10.5, "C": 9.7, "O": 17.6}}, "ground_state": {"method": "r²SCAN+rVV10", "program": "our DFT code", "energy_above_hull_meV_per_atom": 173, "magnetic_order": "none"}, "notes_on_the_results": {"notes": ["The basins leave out 3% of the cell, where the density is under 0.001 electrons per bohr³."]}, "run_times": {"this_property": ["Our DFT code, r²SCAN+rVV10 single point with Bader charges (80 atoms, 60 k-points): 71 s on 16 vCPUs (AMD EPYC)."]}}